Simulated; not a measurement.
{"formula": "Y2Pt12Si7", "space_group": "P-3", "property": "relaxed structure and formation energy", "method": {"name": "r²SCAN", "program": "our DFT code", "known_error": "On alloys and other crystals with few anions or none in our tests, it missed measured formation enthalpies by 0.05 eV per atom and volumes by 1.5% on average. Its competing phases and elements may have used any of our builds. Put on one zero, their energies agreed within 0.13 meV per atom in nine of ten, but about one magnetic run in fifty ended in another state."}, "notes": ["A learned potential took the relaxation's first steps, and DFT finished it. No distortion of lower symmetry was looked for, except any that an order of spins or orbitals brings, so the crystal may be unstable against one.", "The values with spin–orbit coupling rest on a further run, with no atom moved. All the others leave it out. In our tests on six compounds, our DFT code and VASP differed by 0.01 eV per atom on average in the coupling's effect on the formation energy.", "The hull is built from a list of measured and predicted phases of these elements, in the same method. Most of those were relaxed by a learned potential and then loosely by DFT, which in a few left the potential's cell as it was.", "In our tests the cohesive energies of 22 transition metals missed by 0.4 eV per atom on average, and a compound carries its elements' errors in proportion.", "The states at the Fermi level are averaged over about 0.1 eV.", "A label such as Pt1 counts that element's sites, in the structure's order.", "The formation energy is relative to hcp Y (ferromagnetic in r²SCAN, unlike the real metal; the moments lower that metal by about 40 meV per Y atom), fcc Pt and diamond Si.", "Our list of phases has no other structure of this formula, so none was compared."], "values": {"formation_energy_eV_per_atom": -0.956, "energy_above_hull_meV_per_atom": 10, "cohesive_energy_eV_per_atom": 6.15, "band_gap_eV": 0.0, "states_at_fermi_level_per_eV_per_atom": 0.23, "unenhanced_sommerfeld_coefficient_mJ_per_K2_per_mol_of_atoms": 0.54, "density_g_per_cm3": 13.57, "volume_Å3_per_atom": 15.82, "magnetic_order": "none", "formation_energy_with_spin_orbit_eV_per_atom": -0.922, "band_gap_with_spin_orbit_eV": 0.0, "states_at_fermi_level_with_spin_orbit_per_eV_per_atom": 0.26, "dimensions_of_bonding": 3, "is_polar": false, "nearest_neighbours_Å": {"Pt–Si": 2.37, "Y–Pt": 3.07}, "neighbours": {"Y": "12 Pt (6 at 3.07 to 3.08 and 6 at 3.48 to 3.58 Å) and 6 Si at 3.10 Å", "Pt1": "4 Si at 2.37 to 2.65 Å, 5 Pt at 2.86 to 2.96 Å and 3 Y (1 at 3.07, 1 at 3.08 and 1 at 3.58 Å)", "Pt2": "4 Si at 2.42 to 2.54 Å, 7 Pt at 2.88 to 3.01 Å and 1 Y at 3.48 Å", "Si1": "6 Pt at 2.45 Å", "Si2": "7 Pt at 2.37 to 2.65 Å and 2 Y at 3.10 Å"}, "shortest_distances_of_other_pairs_Å": {"Si–Si": 3.7, "Y–Y": 3.93}, "lowest_mixture_of_other_formulas": [{"formula": "Pt2Si", "space_group": "I4/mmm", "share_of_atoms": 0.429, "formation_energy_eV_per_atom": -0.769, "structure_is_from": "the Materials Project"}, {"formula": "Y2Pt7Si4", "space_group": "Pnma", "share_of_atoms": 0.413, "formation_energy_eV_per_atom": -1.094, "structure_is_by_analogy": true}, {"formula": "YPt2Si2", "space_group": "P4/nmm", "share_of_atoms": 0.159, "formation_energy_eV_per_atom": -1.167, "structure_is_from": "the Materials Project"}], "energy_above_that_mixture_meV_per_atom": 10}, "structure": {"cell": {"a": 9.886, "c": 3.925}, "sites": [["Y", "2d", "1/3", "2/3", 0.2527], ["Pt", "6g", 0.0741, 0.4537, 0.7503], ["Pt", "6g", 0.113, 0.2603, 0.2562], ["Si", "1a", 0, 0, 0], ["Si", "6g", 0.1163, 0.7118, 0.7523]], "relaxed_in": "r²SCAN", "before_relaxation": {"source": "a calculated one from the Alexandria database", "space_group": "P-3", "cell": {"a": 9.941, "c": 3.955}, "sites": [["Y", "2d", "1/3", "2/3", 0.2539], ["Pt", "6g", 0.0735, 0.4537, 0.7509], ["Pt", "6g", 0.1129, 0.2604, 0.2579], ["Si", "1a", 0, 0, 0], ["Si", "6g", 0.1172, 0.7123, 0.7533]]}}, "notes_on_the_results": {"notes": ["The relaxed crystal is itself among the listed phases, one from Alexandria.", "No lower state came from starting with parallel spins."]}, "run_times": {"relaxation_and_ground_state": ["The learned potential PET-MAD, first guess at the structure, which DFT may not use (21 atoms): 10 s on 4 vCPUs (AMD EPYC).", "Our DFT code, r²SCAN single point, 2 runs (21 atoms): 32 s (96 k-points, light settings) and 45 s (36 k-points, spin-polarised) on 4 vCPUs (AMD EPYC).", "Our DFT code, r²SCAN single point, 3 runs (21 atoms): from 9 s (96 k-points, spin-polarised, light settings) to 15 s (325 k-points) on 16 vCPUs, summing to 33 s.", "Our DFT code, r²SCAN relaxation (21 atoms, 144 k-points, 5 steps): 21 s on 16 vCPUs (Intel Xeon).", "Our DFT code, r²SCAN single point with band energies (21 atoms, 160 k-points, bands at 128 k-points): 38 s on 16 vCPUs (Intel Xeon).", "Our DFT code, r²SCAN single point with density of states (21 atoms, 81 k-points, 648-point k-mesh for the density of states): 14 s on 16 vCPUs (Intel Xeon).", "Our DFT code, r²SCAN+SOC single point with density of states (21 atoms, 81 k-points, 648-point k-mesh for the density of states): 67 s on 16 vCPUs (Intel Xeon).", "Together these used 52 vCPU-minutes."]}}